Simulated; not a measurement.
{"formula": "NaAgV2O4F4", "space_group": "P2/c", "property": "elastic stiffness", "method": {"name": "r²SCAN, from the stresses under strains of about 1% with the atoms relaxed, at 0 K", "program": "dft", "known_error": "In our tests of r²SCAN on semiconductors and insulators without moments, the bulk modulus was typically 6% from the measured one (167 crystals), and the shear modulus 4%, mostly too high (57)."}, "notes": ["The constants are the independent ones, in Voigt's notation, with x along a and y in the plane of a and b.", "The first three moduli are a polycrystal's, as Hill's means of Reuss's and Voigt's bounds, and they give the sound speeds and the Debye temperature. The hydrostatic bulk modulus is a single crystal's, in the limit of zero pressure. The minimum conductivity is Cahill's estimate of what vibrations alone would carry in the same solid fully disordered, at high temperature, and isn't the crystal's.", "An elastically stable crystal can still have unstable vibrations.", "The remaining notes are on the crystal's structure and ground state.", "r²SCAN puts Cu's and Ag's filled d levels too high, so such a compound's gap is typically 0.8 to 1.5 eV too narrow, and can close."], "structure": {"cell": {"a": 10.233, "b": 5.845, "c": 4.943, "beta": 88.66}, "sites": [["Na", "2e", 0, 0.1749, 0.25], ["Ag", "2f", 0.5, 0.1764, 0.25], ["V", "4g", 0.263, 0.3395, 0.7542], ["O", "4g", 0.3369, 0.4037, 0.063], ["O", "4g", 0.3609, 0.1503, 0.6248], ["F", "4g", 0.1319, 0.1496, 0.8796], ["F", "4g", 0.1411, 0.3945, 0.4647]], "relaxed_in": "r²SCAN", "starting_structure": "a measured one from the Crystallography Open Database"}, "values": {"bulk_modulus_GPa": 60.9, "shear_modulus_GPa": 23.7, "young_modulus_GPa": 63.0, "poisson_ratio": 0.33, "elastically_stable": true, "elastic_constants_GPa": {"C11": 87.2, "C12": 44.6, "C13": 51.3, "C22": 70.9, "C23": 42.0, "C33": 135, "C44": 33.8, "C55": 29.3, "C66": 16.3, "C15": -3.7, "C25": 7.1, "C35": -10.6, "C46": 7.9}, "density_g_per_cm3": 4.19, "hydrostatic_bulk_modulus_GPa": 58.5, "bulk_modulus_bounds_GPa": [58.5, 63.3], "shear_modulus_bounds_GPa": [21.2, 26.3], "universal_anisotropy_index": 1.3, "bulk_over_shear_modulus": 2.57, "young_moduli_along_x_y_z_GPa": [52.7, 42.0, 95.3], "linear_compressibilities_along_x_y_z_per_TPa": [5.14, 9.51, 2.43], "longitudinal_sound_speed_km_per_s": 4.7, "transverse_sound_speed_km_per_s": 2.38, "mean_sound_speed_km_per_s": 2.67, "debye_temperature_K": 344, "minimum_lattice_thermal_conductivity_W_per_m_K": 0.99}, "ground_state": {"method": "r²SCAN", "program": "dft", "energy_above_hull_meV_per_atom": 0, "magnetic_order": "none"}, "run_times": {"this_property": ["r²SCAN relaxation in a fixed cell for the elastic constants, 4 runs (24 atoms, 64 k-points): from 4 s (4 steps) to 4 s (6 steps) on one H100 GPU, summing to 16 s.", "r²SCAN relaxation in a fixed cell for the elastic constants, 5 runs (24 atoms, 64 k-points): from 22 s (6 steps) to 42 s (7 steps) on 16 vCPUs, summing to 2.8 min.", "Together these used 44 vCPU-minutes and 16 s of an H100."]}}